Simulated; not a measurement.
{"title": "Cl* + H* → HCl(g), with both atoms from the first of two neighbouring top atoms that aren't dimerised (GeH–Cl and GeH–H) on otherwise H-covered Si(001)-2×1", "sort": "recombinative desorption", "process": "epitaxy on Si from the vapour, or its doping, pretreatment or contamination", "equation": "Cl* + H* → HCl(g)", "surface": "H-covered Si(001)-2×1: rows of dimers, of which one in eight is opened into two units like those of the dihydride. Each dangling bond bears H, except at the reacting site. The site is two neighbouring top atoms that aren't dimerised (Ge and Ge), of which the first bears Cl and the second H. Each also has an outer H. In this step both atoms leave the first. A later move of H from the second, which would give a monohydride dimer, wasn't sought. In the equation, * marks a group on the surface.", "series": [{"series": "recombinative desorption, as the site changes (reaction: Cl* + H* → HCl(g); crystal: Si; face: (001)-2×1; cover of the other sites: H; site's atoms: Ge and Ge)", "what_changes": "the site", "here": "with both atoms from the first of two neighbouring top atoms that aren't dimerised (GeH–Cl and GeH–H)"}, {"series": "recombinative desorption, as the reaction changes (crystal: Si; face: (001)-2×1; cover of the other sites: H; site: two neighbouring top atoms that aren't dimerised, of which only the first reacts; site's atoms: Ge and Ge)", "what_changes": "the reaction", "here": "Cl* + H* → HCl(g), with both atoms from the first of two neighbouring top atoms that aren't dimerised (GeH–Cl and GeH–H)"}, {"series": "recombinative desorption, as the site's atoms change (reaction: Cl* + H* → HCl(g); crystal: Si; face: (001)-2×1; cover of the other sites: H; site: two neighbouring top atoms that aren't dimerised, of which only the first reacts)", "what_changes": "the site's atoms", "here": "with both atoms from the first of two neighbouring top atoms that aren't dimerised (GeH–Cl and GeH–H)"}], "method": {"slab": "The slab has 7 atomic layers, and was built at the bulk's r²SCAN+rVV10 lattice constants. Its lowest two layers are held, as is the underside's ending of H. The top's reconstruction and cover were chosen, and weren't tested against others. For this record DFT relaxed all but the 64 held atoms of the slab's 162 (Ge₂Si₁₁₀H₄₉Cl), in a periodic cell of 15.37 by 15.37 Å at 90° (2.36 nm²) that is 25 Å high.", "dft": "Plane-wave PAW DFT in our DFT code, with a cutoff of 510 eV (around which the plane waves fade out), the single k-point (0.25, 0.25), Gaussian smearing of 0.02 eV and a dipole correction. Each gas is one molecule in a box, at the same cutoff. Structures were converged on r²SCAN+rVV10's own forces, to 0.03 eV/Å unless a doubt says otherwise, by our optimiser, in which a learned potential only chooses the next point. Each energy is then a single point with a search for lower electronic states, magnetic ones included. The values in HSE06-D3(BJ), rev-vdW-DF2, RPBE and ωB97M-V are such single points on r²SCAN+rVV10's structures, and not those methods' own minima or saddles. RPBE has no dispersion term, so can put a state that dispersion binds, as it does a large adsorbed molecule, far too high.", "search": "Paths were searched with the potential PET-MAD (PET-MAD-S 1.6, learned from r²SCAN without spin), with D3(BJ) added. From 1 choice of reacting atoms it relaxed 95 poses with the bonds half made, tried to climb from 1 of them to saddles, and drove the bonds from 10 other starts, and found 11 paths, repeats included. One of the lowest paths was then tried in DFT. Each saddle has a negative curvature in DFT, and was followed down on both sides. A lower path, or another reaction altogether, may exist.", "clusters": "A value “on a cluster” is the slab's in ωB97M-V, plus the named method's less ωB97M-V's on H11ClGe2Si2, which is cut from each structure around the reacting atoms, with H on its 8 cut bonds. A gas is its own cluster. Those runs are our DFT code's, all-electron and scalar-relativistic, with the functionals in x2c-TZVPPall with added diffuse functions, and with no counterpoise correction. CCSD(T) is on restricted Hartree–Fock orbitals, with a frozen core and frozen natural orbitals, in x2c-TZVPPall, and MP2 adds the step to x2c-QZVPPall with diffuse functions, without extrapolating. Whatever the cluster leaves out, such as most of a molecule's binding by dispersion, stays the hybrid's. As a test of the cut, the change from r²SCAN+rVV10 to ωB97M-V in the barrier differs by 0.07 eV between cluster and slab, or 4% of that value.", "zero_point_terms": "They are harmonic, from the vibrations of 6 atoms at and around the reacting bonds, with all the others held. Each is for r²SCAN+rVV10's own states, and needn't suit a method whose value is between others.", "warnings": "The optimiser's points go through the program's interface for dynamics, which can warn of a trajectory's energy whenever the search jumps to an unrelated structure. A real change of electronic state at a given structure shows against its single point, and is then listed as a doubt."}, "known_errors": ["This sort of step missed our check against measurements. Against 6 measured barriers to the desorption of H₂ from Si, Ge and diamond, and of HCl and HBr from Ge, with zero-point terms added and the lowest of our mechanisms for each, r²SCAN+rVV10 was off by 0.33 eV on average (15% of their mean size), and too high in 4. On the same structures the error was 0.34 eV (15%) in HSE06-D3(BJ), 0.43 eV (19%) in rev-vdW-DF2, 0.49 eV (21%) in RPBE. Of 8 differences over 0.3 eV between those cases, r²SCAN+rVV10 had the right sign in 8, and was off by 0.63 eV (39%) on average. Most of the references rest on desorption peaks with an assumed prefactor, and are uncertain by about 15%. The largest misses, on diamond, are each for one mechanism. ", "In 94 random steps of this kind, a second search with two to four times the tries found a path more than 0.1 eV lower, or one with no barrier, in 6, where barriers averaged 1.0 eV. Six slower ones hadn't ended, and neither search can find a mechanism that wasn't among its routes.", "On our structures, mostly of non-metals, VASP's single points repeated 133 of r²SCAN+rVV10's barriers to 0.008 eV on average (1% of their mean size), and 159 reaction energies to 0.012 eV (1%). A finer k-mesh moved such values by under 0.01 eV on average (under 1%), and by 0.17 eV at most.", "Energies are electronic ones, extrapolated to no smearing, with no zero-point, thermal or entropy terms and no spin–orbit coupling. They hold for this slab and coverage, and the slab's size wasn't varied for this case."], "reacting_bonds": {"site_and_mechanism": "both atoms leave one Ge atom", "bonds_to_form": ["H145–Cl162"], "bonds_to_break": ["Ge11–H145"], "bonds_free_to_break_or_stay": ["Ge11–Cl162"]}, "outcome": "One saddle was found on the path.", "values": [{"quantity": "barrier", "definition": "The energy of the saddle less that of the surface before the step.", "eV": {"r²SCAN+rVV10": 1.89, "CCSD(T) on a cluster": 2.16, "HSE06-D3(BJ)": 1.99, "rev-vdW-DF2": 1.67, "RPBE": 1.61, "ωB97M-V": 2.19}, "agreement": "The slab's 4 methods with dispersion span 0.52 eV, or 28% of r²SCAN+rVV10's value.", "zero_point_term_to_add_eV": {"r²SCAN+rVV10": -0.11}}, {"quantity": "reverse barrier", "definition": "The energy of the saddle less that of the path's end.", "eV": {"r²SCAN+rVV10": 0.65, "CCSD(T) on a cluster": 0.76, "HSE06-D3(BJ)": 0.77, "rev-vdW-DF2": 0.66, "RPBE": 0.75, "ωB97M-V": 0.79}, "agreement": "The slab's 4 methods with dispersion span 0.14 eV, or 22% of r²SCAN+rVV10's value.", "zero_point_term_to_add_eV": {"r²SCAN+rVV10": -0.04}}, {"quantity": "reaction energy", "definition": "The energy of the products apart less that of the surface before the step. It's negative where the step releases energy. The surface after was relaxed from this path's end, and may not be in its lowest form.", "eV": {"r²SCAN+rVV10": 1.49, "CCSD(T) on a cluster": 1.6, "HSE06-D3(BJ)": 1.49, "rev-vdW-DF2": 1.23, "RPBE": 0.84, "ωB97M-V": 1.6}, "agreement": "The slab's 4 methods with dispersion agree on the sign, and span 0.37 eV, or 25% of r²SCAN+rVV10's value. RPBE, without dispersion, has the same sign as r²SCAN+rVV10.", "zero_point_term_to_add_eV": {"r²SCAN+rVV10": -0.1}}, {"quantity": "reaction energy before anything leaves", "definition": "The energy of the path's end less that of the surface before the step.", "eV": {"r²SCAN+rVV10": 1.24, "CCSD(T) on a cluster": 1.41, "HSE06-D3(BJ)": 1.22, "rev-vdW-DF2": 1.01, "RPBE": 0.86, "ωB97M-V": 1.39}, "agreement": "The slab's 4 methods with dispersion agree on the sign, and span 0.38 eV, or 31% of r²SCAN+rVV10's value. RPBE, without dispersion, has the same sign as r²SCAN+rVV10.", "zero_point_term_to_add_eV": {"r²SCAN+rVV10": -0.06}}, {"quantity": "desorption energy of what leaves", "definition": "The energy of the products apart less that of the path's end. It includes the surface's relaxation afterwards, and no barrier to it was searched for.", "eV": {"r²SCAN+rVV10": 0.25, "CCSD(T) on a cluster": 0.2, "HSE06-D3(BJ)": 0.27, "rev-vdW-DF2": 0.21, "RPBE": -0.02, "ωB97M-V": 0.2}, "agreement": "The slab's 4 methods with dispersion agree on the sign, and span 0.07 eV, or 28% of r²SCAN+rVV10's value.", "zero_point_term_to_add_eV": {"r²SCAN+rVV10": -0.03}}], "rate_constants": {"about": "log₁₀ of rates in s⁻¹ over one saddle at one site, by harmonic transition-state theory. Each takes its method's energies, and r²SCAN+rVV10's quantum vibrations of the atoms that the zero-point terms cover, with those under 50 cm⁻¹ raised to that. The spread is that of the methods with dispersion. It isn't the whole error, since tunnelling, other paths, anharmonic motion and the other atoms' entropy are left out. None is given where a barrier is too low for the theory, or from a molecule that the method binds by under 3kT. They haven't been checked against measurements, and aren't rates of growth or etching.", "tables": [{"of": "From the surface before the step over the saddle.", "rates": [{"celsius": 400, "log10_per_second": {"r²SCAN+rVV10": 0.1, "CCSD(T) on a cluster": -1.9, "HSE06-D3(BJ)": -0.6, "rev-vdW-DF2": 1.8, "RPBE": 2.3, "ωB97M-V": -2.1}, "spread_in_decades": 3.9}, {"celsius": 600, "log10_per_second": {"r²SCAN+rVV10": 3.3, "CCSD(T) on a cluster": 1.7, "HSE06-D3(BJ)": 2.7, "rev-vdW-DF2": 4.6, "RPBE": 4.9, "ωB97M-V": 1.6}, "spread_in_decades": 3.0}, {"celsius": 800, "log10_per_second": {"r²SCAN+rVV10": 5.3, "CCSD(T) on a cluster": 4.0, "HSE06-D3(BJ)": 4.8, "rev-vdW-DF2": 6.3, "RPBE": 6.6, "ωB97M-V": 3.9}, "spread_in_decades": 2.4}, {"celsius": 1000, "log10_per_second": {"r²SCAN+rVV10": 6.7, "CCSD(T) on a cluster": 5.6, "HSE06-D3(BJ)": 6.3, "rev-vdW-DF2": 7.5, "RPBE": 7.8, "ωB97M-V": 5.5}, "spread_in_decades": 2.0}]}, {"of": "Backwards from the path's end over the saddle. The molecule can desorb instead, so this doesn't rank gases by how readily they react.", "rates": [{"celsius": 400, "log10_per_second": {"r²SCAN+rVV10": 7.9, "CCSD(T) on a cluster": null, "HSE06-D3(BJ)": 7.0, "rev-vdW-DF2": 7.9, "RPBE": null, "ωB97M-V": null}}, {"celsius": 600, "log10_per_second": {"r²SCAN+rVV10": null, "CCSD(T) on a cluster": null, "HSE06-D3(BJ)": 8.3, "rev-vdW-DF2": null, "RPBE": null, "ωB97M-V": null}}]}]}, "notes": ["HSE06-D3(BJ)'s values are less sure, since the program warned of the saddle (dispersion reference change)."], "states": {"about": "All of these are r²SCAN+rVV10's, unless a key names another method. An atom's number is its place in the cell, and a bonded neighbour is any atom within about 1.3 times the sum of the covalent radii, which at a saddle can be a mere contact. Energies count from the surface before the step, with any arriving gas far away. An imaginary wavenumber is from DFT's curvature along a direction that the optimiser's model gave, so its size is a lower limit. Stiff vibrations are the harmonic ones above 1300 cm⁻¹, of the atoms around the reacting bonds alone. Bader's charges are left out where their basins were doubtful, and on a slab with covalent bonds between like atoms, where their signs can mislead. Löwdin's are on another scale, and are too positive by the electrons that their orbitals miss, as their mean shows. A slab's gap and edges are those of the whole thin slab at its k-points, surface states and underside included, so they aren't the material's own. Those points omit Γ, so they can overstate even the slab's gap, and serve only to compare states. Where a molecule has no bound empty level, its LUMO is a state of its box. The dipole is the whole cell's, and is positive where its positive end is on top.", "in_order": [{"state": "the surface before the step", "is": "a minimum", "energy_eV": 0.0, "lengths_Å": {"H145–Cl162": 2.89, "Ge11–H145": 1.54, "Ge11–Cl162": 2.19}, "stiff_vibrations_per_cm": [2054, 2133], "bonded_neighbours_Å": {"Ge11": "H145 1.54, Cl162 2.19, Si27 2.39, Si23 2.39", "H145": "Ge11 1.54", "Cl162": "Ge11 2.19"}, "loewdin_charges_e": {"Ge11": 0.35, "H145": -0.05, "Cl162": -0.27, "mean of all atoms": 0.04}, "gap_eV": {"r²SCAN+rVV10": 1.99, "HSE06-D3(BJ)": 2.45}, "band_edges_from_the_vacuum_eV": {"r²SCAN+rVV10": {"highest_filled": -5.54, "lowest_empty": -3.55}, "HSE06-D3(BJ)": {"highest_filled": -5.8, "lowest_empty": -3.35}}, "dipole_e_Å": -0.01}, {"state": "the path's start", "is": "a minimum", "energy_eV": 0.0, "lengths_Å": {"H145–Cl162": 2.9, "Ge11–H145": 1.54, "Ge11–Cl162": 2.19}}, {"state": "the saddle", "is": "a saddle", "energy_eV": 1.89, "lengths_Å": {"H145–Cl162": 1.56, "Ge11–H145": 1.71, "Ge11–Cl162": 2.7}, "angles_deg": {"Ge11–H145–Cl162": 111, "Ge11–Cl162–H145": 36}, "imaginary_wavenumber_per_cm": 630, "stiff_vibrations_per_cm": [1361, 2119], "bonded_neighbours_Å": {"Ge11": "H145 1.71, Si23 2.39, Si27 2.39, Cl162 2.70", "H145": "Cl162 1.56, Ge11 1.71", "Cl162": "H145 1.56, Ge11 2.70"}, "loewdin_charges_e": {"Ge11": 0.12, "H145": 0.16, "Cl162": -0.26, "mean of all atoms": 0.04}, "gap_eV": {"r²SCAN+rVV10": 1.64, "HSE06-D3(BJ)": 2.1}, "dipole_e_Å": -0.04}, {"state": "the path's end", "is": "a minimum", "energy_eV": 1.24, "lengths_Å": {"H145–Cl162": 1.31, "Ge11–H145": 2.39, "Ge11–Cl162": 3.63}, "stiff_vibrations_per_cm": [1583, 2461], "bonded_neighbours_Å": {"Ge11": "H161 1.79, Si27 2.44, Si23 2.45", "H145": "Cl162 1.31", "Cl162": "H145 1.31"}, "loewdin_charges_e": {"Ge11": -0.03, "H145": 0.22, "Cl162": -0.23, "mean of all atoms": 0.04}, "gap_eV": {"r²SCAN+rVV10": 1.68, "HSE06-D3(BJ)": 2.2}, "dipole_e_Å": -0.06, "other_bonds_since_the_reactants": "Ge11–H161 formed"}, {"state": "the surface after the step", "is": "a minimum", "stiff_vibrations_per_cm": [1528], "bonded_neighbours_Å": {"Ge11": "H161 1.80, Si27 2.46, Si23 2.46"}, "loewdin_charges_e": {"Ge11": 0.0, "mean of all atoms": 0.04}, "gap_eV": {"r²SCAN+rVV10": 1.68, "HSE06-D3(BJ)": 2.18}, "band_edges_from_the_vacuum_eV": {"r²SCAN+rVV10": {"highest_filled": -5.28, "lowest_empty": -3.61}, "HSE06-D3(BJ)": {"highest_filled": -5.5, "lowest_empty": -3.32}}, "dipole_e_Å": 0.18, "other_bonds_since_the_reactants": "Ge11–H161 formed"}, {"state": "the leaving gas", "is": "a molecule of HCl", "lengths_Å": {"H145–Cl162": 1.28}, "stiff_vibrations_per_cm": [2971], "bonded_neighbours_Å": {"H145": "Cl162 1.28", "Cl162": "H145 1.28"}, "loewdin_charges_e": {"H145": 0.28, "Cl162": -0.19, "mean of all atoms": 0.05}, "homo_lumo_gap_eV": {"r²SCAN+rVV10": 7.77, "HSE06-D3(BJ)": 8.29}}]}, "structures": {"about": "Positions in Å of the reacting groups and the atoms that hold them, with the vacuum along +z. The slab is periodic in its plane, so two bonded atoms may be printed a cell apart. The minima and saddles are r²SCAN+rVV10's.", "the path's start": "Ge11 7.36 7.69 15.05; Si23 7.75 5.71 13.77; Si27 7.75 9.67 13.77; H145 5.86 7.69 15.37; H161 10.73 7.69 16.31; Cl162 8.20 7.69 17.07", "the saddle": "Ge11 7.10 7.69 15.00; Si23 7.76 5.74 13.77; Si27 7.76 9.63 13.78; H145 6.85 7.68 16.69; H161 10.54 7.69 16.23; Cl162 8.22 7.67 17.46", "the path's end": "Ge11 7.86 7.69 15.35; Si23 7.78 5.80 13.80; Si27 7.78 9.58 13.79; H145 8.53 6.77 17.45; H161 9.64 7.72 15.52; Cl162 9.30 6.08 18.26"}, "run_times": ["relaxations with the learned potential PET-MAD and D3(BJ) (162 atoms): 54 s on 8 vCPUs (AMD EPYC).", "search for the step's paths with the learned potential PET-MAD and D3(BJ) (162 atoms): 2,395 s on 16 vCPUs (AMD EPYC).", "r²SCAN+rVV10 relaxation in our DFT code, with the learned potential PET-MAD choosing the steps, 2 runs (160 to 162 atoms): 45 to 84 s each on 16 vCPUs (AMD EPYC, Intel Xeon).", "r²SCAN+rVV10 single point in our DFT code, with a search for lower electronic states, 6 runs (160 to 162 atoms): 90 to 361 s each on 16 vCPUs (AMD EPYC).", "r²SCAN+rVV10 search for saddles and their ends in our DFT code, with the learned potential PET-MAD choosing the steps (162 atoms): 418 s on 16 vCPUs (AMD EPYC).", "r²SCAN+rVV10 relaxation of a molecule in our DFT code, with the learned potential PET-MAD choosing the steps (2 atoms): 17 s on 8 vCPUs (Intel Xeon).", "r²SCAN+rVV10 single point of a molecule in our DFT code, with a search for lower electronic states (2 atoms): 14 s on 8 vCPUs (AMD EPYC).", "rev-vdW-DF2 single point of a molecule in our DFT code, with a search for lower electronic states (2 atoms): 9 s on 8 vCPUs (AMD EPYC).", "RPBE single point of a molecule in our DFT code, with a search for lower electronic states (2 atoms): 5 s on 8 vCPUs (AMD EPYC).", "HSE06-D3(BJ) single point of a molecule in our DFT code, with a search for lower electronic states (2 atoms): 11 s on 8 vCPUs (AMD EPYC).", "ωB97M-V single point of a molecule in our DFT code, with a search for lower electronic states (2 atoms): 24 s on 8 vCPUs (AMD EPYC).", "rev-vdW-DF2 single point in our DFT code, with a search for lower electronic states (162 atoms): 83 s on 16 vCPUs (AMD EPYC).", "RPBE single point in our DFT code, with a search for lower electronic states (162 atoms): 68 s on 16 vCPUs (AMD EPYC).", "HSE06-D3(BJ) single point in our DFT code, with a search for lower electronic states (162 atoms): 23 s on one H200.", "ωB97M-V single point in our DFT code, with a search for lower electronic states (162 atoms): 73 s on one H200.", "rev-vdW-DF2 single points on 3 structures in our DFT code, with a search for lower electronic states (162 atoms): 290 s on 16 vCPUs (Intel Xeon).", "RPBE single points on 3 structures in our DFT code, with a search for lower electronic states (162 atoms): 176 s on 16 vCPUs (AMD EPYC).", "HSE06-D3(BJ) single points on 3 structures in our DFT code, with a search for lower electronic states (162 atoms): 62 s on one H200.", "ωB97M-V single points on 3 structures in our DFT code, with a search for lower electronic states (162 atoms): 216 s on one H200.", "r²SCAN+rVV10 force constants by finite differences in our DFT code, 4 runs (160 to 162 atoms): 377 to 765 s each on 16 vCPUs (AMD EPYC, Intel Xeon).", "r²SCAN+rVV10 force constants by finite differences in our DFT code (2 atoms): 22 s on 8 vCPUs (AMD EPYC).", "single points of a molecule or a capped cluster in HSE06-D3(BJ), ωB97M-V, r²SCAN+rVV10, in a triple-zeta basis, in our DFT code, 5 runs (2 to 16 atoms): 4 to 13 s each on 8 vCPUs (AMD EPYC).", "CCSD(T) of a molecule or a capped cluster in a triple-zeta basis, with MP2 in a quadruple-zeta one, in our DFT code, 4 runs (14 to 16 atoms): 28 to 57 s each on 16 vCPUs (AMD EPYC, Intel Xeon).", "CCSD(T) of a molecule or a capped cluster in a triple-zeta basis, with MP2 in a quadruple-zeta one, in our DFT code (2 atoms): 5 s on 8 vCPUs (AMD EPYC)."]}